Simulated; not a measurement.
{"formula": "TaRu2Be", "space_group": "Fm-3m", "property": "optical response and colour of a metal", "method": {"name": "r²SCAN", "program": "dft", "known_error": "In our tests on 21 metals, its reflectance near 633 nm missed the measured one by 4 percentage points in the median, but by 19 to 28 in copper, TiN and AuAl₂, and in an earlier test by 38 in VN."}, "notes": ["The spectrum is that of independent particles, without local fields or spin–orbit coupling. The free electrons' damping isn't calculated, but taken as 0.1 eV. The transitions between bands are smeared by 0.1 eV, and their lifetimes, which would smooth peaks and dips, are left out.", "A reflectance is a flat surface's at normal incidence, and the colour is that of its mirror reflection in daylight. They and ε are means over polarisations. The film is free-standing and has that mean ε, and the sunlight is AM1.5G. The sphere is far smaller than the wavelength, and a value for a range is a mean over photon energy. The dip is the lowest clear local minimum from 390 to 750 nm, and its place is only rough.", "The lowest plasmon is taken as the first energy at which ε₁ rises through zero with an ε₂ under 2, or under 5 if that zero is sharp. The strongest peak of energy loss can lie far higher. Over 8 eV ε₁ often grazes zero, so the plasmon can be many eV wide, and another zero could have counted. Its energy hasn't been tested against measurement."], "values": {"unscreened_plasma_energy_of_free_electrons_eV": 5.17, "lowest_plasmon_eV": 15.92, "interband_onset_eV": null, "reflectance_percent": {"450 nm": 47, "550 nm": 50, "633 nm": 48, "650 nm": 47}, "permittivity_at_633_nm": {"ε1": 16, "ε2": 18}, "dip_in_reflectance": {"wavelength_nm": 430, "reflectance_percent": 43}, "interband_ε2": {"0.5 eV": 78, "0.75 eV": 19, "1 eV": 4.5, "1.25 eV": 4.3, "1.5 eV": 11, "2 eV": 19, "3 eV": 18, "5 eV": 12}, "colour_CIELAB": {"L*": 76, "a*": -3, "b*": 3, "C*": 4}, "sunlight_absorbed_by_an_opaque_piece_percent": 46, "daylight_through_a_10_nm_film_percent": 20, "absorption_of_a_small_sphere_in_water_um2_per_um3": {"400 to 700 nm": 7.8, "700 to 1350 nm": 7.2}, "mean_interband_ε2_from_800_to_2500_nm": 16}, "structure": {"cell": {"a": 6.004}, "sites": [["Ta", "4a", 0, 0, 0], ["Ru", "8c", 0.25, 0.25, 0.25], ["Be", "4b", 0.5, 0.5, 0.5]], "relaxed_in": "r²SCAN", "starting_structure": "a calculated one from the Materials Project"}, "ground_state": {"method": "r²SCAN", "program": "dft", "energy_above_hull_meV_per_atom": 64, "magnetic_order": "none"}, "notes_on_the_results": {"notes": ["The mean ε₁ first rises through zero at 1.23 eV, but with an ε₂ of 5.7 that is too damped to count as a plasmon. The lowest zero that is sharp, or has little loss, is the plasmon at 15.92 eV.", "Up to 8 eV, the mean ε₂ of the transitions between bands has local peaks of 22 at 2.4 eV and 35 at 3.8 eV. It is already over 1 at 0.3 eV, the lowest energy that is looked at, so no onset is given. A clear window, in which it stays under 1 just above the plasmon, is looked for only where the plasmon lies under 5 eV.", "Between 0.5 and 5 eV, a small sphere of it in water absorbs with its most prominent peak at 1.19 eV, where its cross-section for each volume is 21 μm² per μm³ and ε is −2.7 + 6.0i. By 5 eV that cross-section has risen further, to 39. The sphere's plasmon needs ε₁ near −3.5 and a small ε₂.", "The remaining notes are on the crystal's structure and ground state.", "Another structure of this formula, one from OQMD in space group P4/mmm, lies 28 meV per atom below the crystal."]}, "run_times": {"this_property": ["r²SCAN single point with independent-particle optics (4 atoms, 10×10×10 k-mesh, 57 bands, k·p interpolation between the k-points): 21 s on 4 vCPUs (Intel Xeon)."]}}